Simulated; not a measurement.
{"formula": "K4WO5", "space_group": "P-1", "property": "orbital make-up of the electronic states", "method": {"name": "r²SCAN, with Löwdin's projections of the states", "program": "our DFT code", "known_error": "In our tests on 61 crystals, our DFT code and VASP agreed within 0.05 eV on a centre and 1 point on a share nine times in ten, but another choice of orbitals often changes a share by 10 to 60% of itself, and typically moves a centre by 0.1 eV, or by 0.3 for an early metal's d and 0.7 for a metal's p."}, "notes": ["Our DFT code projects the states on free atoms' orbitals, made orthogonal by Löwdin's method, and our own script averages over energy, so counts and shares are approximate.", "A shell's centre is the mean energy of the middle 80% of its filled states, over all its element's atoms, and its marks are the means around their 10% and 90% points. Its count includes its share of the bonds, so a formally empty shell has one too.", "What a shell has below the lowest energy that is counted, as in the 2s bands of N, O and F, is left out, so its count can be short.", "Energies are from the valence-band top, and states are counted down to −12 eV, or −17 for K 3p. A shell may have gaps between its marks, so its centre is a mean and needn't be a level. Weight in a distant band can pull a mark far out, and the centre too.", "The shares of the highest filled and the lowest empty state are means over any states that are degenerate with them. Those within 0.3 eV can differ, since a flatter band nearby can outweigh that state.", "These states are calculated without spin–orbit coupling, which would split W 5d.", "The remaining notes are on the crystal's structure and ground state.", "In a wide-gap oxide of Ti, V, Nb, Ta, Mo or W, the gap in r²SCAN is typically 0 to 15% below the measured edge of absorption, by our tests."], "caution": "Some of these results are doubtful; see the notes after them.", "values": {"filled_shells": {"K 3p": {"electrons_per_atom": 5.9, "centre_eV": -12.31, "lower_mark_eV": -12.7, "upper_mark_eV": -12.0}, "W 5d": {"electrons_per_atom": 3.1, "centre_eV": -3.69, "lower_mark_eV": -3.9, "upper_mark_eV": -3.4}, "O 2p": {"electrons_per_atom": 5.0, "centre_eV": -1.79, "lower_mark_eV": -3.8, "upper_mark_eV": -0.2}}, "shares_within_0.3_eV_of_the_valence_band_top_percent": {"O 2p": 97, "W 5d": 1, "the rest": 3}, "shares_within_0.3_eV_of_the_conduction_band_bottom_percent": {"W 5d": 41, "O 2p": 19, "the rest": 40}, "shares_of_the_highest_filled_state_percent": {"O 2p": 97, "the rest": 2}, "shares_of_the_lowest_empty_state_percent": {"W 5d": 5, "O 2p": 3, "the rest": 92}}, "structure": {"cell": {"a": 6.262, "b": 10.2, "c": 16.892, "alpha": 94.39, "beta": 92.46, "gamma": 96.2}, "sites": [["K", "2i", 0.0098, 0.0091, 0.179], ["K", "2i", 0.0583, 0.579, 0.4163], ["K", "2i", 0.0776, 0.1916, 0.0044], ["K", "2i", 0.0787, 0.349, 0.2184], ["K", "2i", 0.2304, 0.5385, 0.0574], ["K", "2i", 0.2457, 0.9538, 0.4284], ["K", "2i", 0.2669, 0.4073, 0.8519], ["K", "2i", 0.28, 0.1148, 0.6541], ["K", "2i", 0.4308, 0.9102, 0.0942], ["K", "2i", 0.4449, 0.1613, 0.29], ["K", "2i", 0.4466, 0.5006, 0.6791], ["K", "2i", 0.459, 0.2968, 0.4957], ["W", "2i", 0.0624, 0.7755, 0.5922], ["W", "2i", 0.2177, 0.7315, 0.2489], ["W", "2i", 0.3982, 0.7444, 0.9025], ["O", "2i", 0.037, 0.8827, 0.6836], ["O", "2i", 0.0496, 0.3088, 0.7127], ["O", "2i", 0.072, 0.1815, 0.499], ["O", "2i", 0.0888, 0.7578, 0.1461], ["O", "2i", 0.1387, 0.6362, 0.9238], ["O", "2i", 0.1851, 0.3367, 0.3804], ["O", "2i", 0.2119, 0.6287, 0.5815], ["O", "2i", 0.2715, 0.8968, 0.9264], ["O", "2i", 0.3238, 0.8833, 0.573], ["O", "2i", 0.342, 0.1578, 0.125], ["O", "2i", 0.3423, 0.5908, 0.2057], ["O", "2i", 0.3529, 0.9026, 0.2523], ["O", "2i", 0.3583, 0.7166, 0.3505], ["O", "2i", 0.3706, 0.6618, 0.8012], ["O", "2i", 0.4598, 0.3199, 0.013]], "relaxed_in": "r²SCAN", "starting_structure": "a calculated one from the Materials Project"}, "ground_state": {"method": "r²SCAN", "program": "our DFT code", "energy_above_hull_meV_per_atom": 0, "magnetic_order": "none"}, "notes_on_the_results": {"notes": ["The highest energy at which K 3p holds most of the states is −11.79 eV, and the next band begins 7.80 eV above that.", "The rest of the states lies in shells that aren't named, such as most elements' outer s, or in no orbital, as between the atoms. At the conduction-band bottom it is so large that the named shells are a poor description. Most metals' empty p shells aren't projected on, so their neighbours' counts and shares take in part of that weight.", "The remaining notes are on the crystal's structure and ground state.", "Only estimates put some other structures of this formula higher, so one may still be lower. They rest partly on a stored DFT result in VASP's r²SCAN+rVV10, shifted by a fit to the scale of our DFT code's r²SCAN, and partly on a structure that a learned potential relaxed, and DFT didn't."]}, "run_times": {"this_property": ["Our DFT code, r²SCAN single point with density of states (60 atoms, 36 k-points, 216-point k-mesh for the density of states): 6.2 min on 16 vCPUs (AMD EPYC)."]}}